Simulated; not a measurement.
{"formula": "ScPt6Cu", "space_group": "P4/mmm", "property": "relaxed structure and formation energy", "method": {"name": "r²SCAN", "program": "our DFT code", "known_error": "On alloys and other crystals with few anions or none in our tests, it missed measured formation enthalpies by 0.05 eV per atom and volumes by 1.5% on average. Its competing phases and elements may have used any of our builds. Put on one zero, their energies agreed within 0.13 meV per atom in nine of ten, but about one magnetic run in fifty ended in another state."}, "notes": ["A learned potential took the relaxation's first steps, and DFT finished it. No distortion of lower symmetry was looked for, except any that an order of spins or orbitals brings, so the crystal may be unstable against one.", "The values with spin–orbit coupling rest on a further run, with no atom moved. All the others leave it out. In our tests on six compounds, our DFT code and VASP differed by 0.01 eV per atom on average in the coupling's effect on the formation energy.", "The hull is built from a list of measured and predicted phases of these elements, in the same method. Most of those were relaxed by a learned potential and then loosely by DFT, which in a few left the potential's cell as it was.", "In our tests the cohesive energies of 22 transition metals missed by 0.4 eV per atom on average, and a compound carries its elements' errors in proportion.", "The states at the Fermi level are averaged over about 0.1 eV.", "A label such as Pt1 counts that element's sites, in the structure's order.", "The formation energy is relative to hcp Sc (ferromagnetic in r²SCAN, unlike the real metal; the moments lower that metal by about 40 meV per Sc atom), fcc Pt and fcc Cu.", "Our list of phases has no other structure of this formula, so none was compared."], "values": {"formation_energy_eV_per_atom": -0.62, "energy_above_hull_meV_per_atom": 10, "cohesive_energy_eV_per_atom": 5.87, "band_gap_eV": 0.0, "states_at_fermi_level_per_eV_per_atom": 0.95, "unenhanced_sommerfeld_coefficient_mJ_per_K2_per_mol_of_atoms": 2.24, "density_g_per_cm3": 17.58, "volume_Å3_per_atom": 15.1, "magnetic_order": "none", "formation_energy_with_spin_orbit_eV_per_atom": -0.593, "band_gap_with_spin_orbit_eV": 0.0, "states_at_fermi_level_with_spin_orbit_per_eV_per_atom": 0.96, "dimensions_of_bonding": 3, "is_polar": false, "nearest_neighbours_Å": {"Pt–Cu": 2.74, "Pt–Pt": 2.74, "Sc–Pt": 2.77}, "neighbours": {"Sc": "12 Pt (4 at 2.77 and 8 at 2.81 Å) [cuboctahedron]", "Pt1": "4 Sc at 2.77 Å and 8 Pt at 2.81 Å [cuboctahedron]", "Pt2": "8 Pt at 2.74 Å and 4 Cu at 2.77 Å [cuboctahedron]", "Pt3": "8 Pt (2 at 2.74, 4 at 2.77 and 2 at 2.81 Å), 2 Cu at 2.74 Å and 2 Sc at 2.81 Å [cuboctahedron]", "Cu": "12 Pt (8 at 2.74 and 4 at 2.77 Å) [cuboctahedron]"}, "shortest_distances_of_other_pairs_Å": {"Sc–Sc": 3.92, "Cu–Cu": 3.92, "Sc–Cu": 3.93}, "lowest_mixture_of_other_formulas": [{"formula": "Pt3Cu", "space_group": "Cmmm", "share_of_atoms": 0.5, "formation_energy_eV_per_atom": -0.141, "structure_is_from": "Alexandria"}, {"formula": "ScPt3", "space_group": "Pm-3m", "share_of_atoms": 0.5, "formation_energy_eV_per_atom": -1.119, "structure_is_from": "the Materials Project"}], "energy_above_that_mixture_meV_per_atom": 10}, "structure": {"cell": {"a": 3.921, "c": 7.857}, "sites": [["Sc", "1a", 0, 0, 0], ["Pt", "1c", 0.5, 0.5, 0], ["Pt", "1d", 0.5, 0.5, 0.5], ["Pt", "4i", 0, 0.5, 0.2567], ["Cu", "1b", 0, 0, 0.5]], "relaxed_in": "r²SCAN", "before_relaxation": {"source": "a calculated one from the Alexandria database", "space_group": "P4/mmm", "cell": {"a": 3.963, "c": 7.902}, "sites": [["Sc", "1a", 0, 0, 0], ["Pt", "1c", 0.5, 0.5, 0], ["Pt", "1d", 0.5, 0.5, 0.5], ["Pt", "4i", 0, 0.5, 0.2564], ["Cu", "1b", 0, 0, 0.5]]}}, "notes_on_the_results": {"notes": ["The relaxed crystal is itself among the listed phases, one from Alexandria.", "No lower state came from starting with parallel or opposed spins."]}, "run_times": {"relaxation_and_ground_state": ["The learned potential PET-MAD, first guess at the structure, which DFT may not use (8 atoms): 16 s on 4 vCPUs (AMD EPYC).", "Our DFT code, r²SCAN single point, 18 runs: from 8 s (8 atoms, 294 k-points, light settings) to 43 s (16 atoms, 196 k-points, spin-polarised, light settings) on 4 vCPUs (AMD EPYC), summing to 4.5 min.", "Our DFT code, r²SCAN relaxation (8 atoms, 294 k-points, 5 steps): 15 s on 4 vCPUs (AMD EPYC).", "Our DFT code, r²SCAN single point with band energies (8 atoms, 384 k-points, bands at 186 k-points): 18 s on 4 vCPUs (AMD EPYC).", "Our DFT code, r²SCAN single point with density of states (8 atoms, 144 k-points, 1,152-point k-mesh for the density of states): 14 s on 4 vCPUs (AMD EPYC).", "Our DFT code, r²SCAN+SOC single point with density of states (8 atoms, 144 k-points, 1,152-point k-mesh for the density of states): 12 s on 16 vCPUs (AMD EPYC).", "Together these used 25 vCPU-minutes."]}}